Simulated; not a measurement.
{"formula": "La2CoAgN", "space_group": "P4/mmm", "property": "orbital make-up of the electronic states", "method": {"name": "r²SCAN, with Löwdin's projections of the states", "program": "our DFT code", "known_error": "In our tests on 61 crystals, our DFT code and VASP agreed within 0.05 eV on a centre and 1 point on a share nine times in ten, but another choice of orbitals often changes a share by 10 to 60% of itself, and typically moves a centre by 0.1 eV, or by 0.3 for an early metal's d and 0.7 for a metal's p."}, "notes": ["Our DFT code projects the states on free atoms' orbitals, made orthogonal by Löwdin's method, and our own script averages over energy, so counts and shares are approximate.", "A shell's centre is the mean energy of the middle 80% of its filled states, over all its element's atoms, and its marks are the means around their 10% and 90% points. Its count includes its share of the bonds, so a formally empty shell has one too.", "What a shell has below the lowest energy that is counted, as in the 2s bands of N, O and F, is left out, so its count can be short.", "Energies are from the Fermi level, and states are counted down to −12 eV. A shell may have gaps between its marks, so its centre is a mean and needn't be a level. Weight in a distant band can pull a mark far out, and the centre too.", "Densities of states are of both spins, and are converged to about 5%, except beside narrow peaks and in dips. Those at the Fermi level are averaged over about 0.1 eV, so beside a steep edge they take in its tail.", "The rest of the states lies in shells that aren't named, such as most elements' outer s, or in no orbital, as between the atoms. Most metals' empty p shells aren't projected on, so their neighbours' counts and shares take in part of that weight.", "The d shell of La is wide enough to take in part of the neighbours' states, so its weight in the filled states and at the Fermi level can be too high.", "The f shell of La is empty in the free atom, so its count is mixed in from other states, and its weight in the filled states and at the Fermi level depends much on the projection.", "The remaining notes are on the crystal's structure and ground state.", "r²SCAN can give a metal moments that are too large, or that the real one lacks, and can choose the wrong order.", "r²SCAN puts the magnetic metals Cr, Fe and Co too low in energy beside many of their compounds, so this crystal's energy above the hull may be too high."], "values": {"filled_shells": {"La 5d": {"electrons_per_atom": 2.1, "centre_eV": -2.23, "lower_mark_eV": -5.2, "upper_mark_eV": -0.4}, "La 4f": {"electrons_per_atom": 0.2, "centre_eV": -2.02, "lower_mark_eV": -5.1, "upper_mark_eV": -0.2}, "Co 3d": {"electrons_per_atom": 7.6, "centre_eV": -2.3, "lower_mark_eV": -4.6, "upper_mark_eV": -0.8}, "Ag 4d": {"electrons_per_atom": 9.7, "centre_eV": -5.4, "lower_mark_eV": -5.6, "upper_mark_eV": -5.2}, "N 2p": {"electrons_per_atom": 4.1, "centre_eV": -4.23, "lower_mark_eV": -6.1, "upper_mark_eV": -1.9}}, "states_at_the_fermi_level_per_eV_per_atom": 0.6, "mean_states_per_eV_per_atom_in_ranges_from_the_fermi_level": {"−1.5 to 0 eV": 0.71, "−0.3 to 0 eV": 0.48, "0 to 0.3 eV": 0.73, "0 to 1.5 eV": 0.88}, "shares_at_the_fermi_level_percent": {"La 5d": 49, "Co 3d": 22, "La 4f": 6, "N 2p": 3, "Ag 4d": 2, "the rest": 18}, "states_at_the_fermi_level_per_eV_per_atom_of_its_element": {"La 5d": 0.74, "La 4f": 0.097, "Co 3d": 0.65, "Ag 4d": 0.066, "N 2p": 0.085}}, "structure": {"cell": {"a": 5.299, "c": 3.681}, "sites": [["La", "2e", 0, 0.5, 0.5], ["Co", "1a", 0, 0, 0], ["Ag", "1c", 0.5, 0.5, 0], ["N", "1b", 0, 0, 0.5]], "relaxed_in": "r²SCAN", "starting_structure": "a calculated one from the Alexandria database"}, "ground_state": {"method": "r²SCAN", "program": "our DFT code", "energy_above_hull_meV_per_atom": 93, "magnetic_order": "antiferromagnetic"}, "notes_on_the_results": {"notes": ["Within 1.5 eV of the Fermi level the density of states, per eV and atom and averaged over about 0.1 eV, is highest (1.20) at +1.25 eV. Within 1.5 eV of the Fermi level it is lowest (0.41) at −0.35 eV."]}, "run_times": {"this_property": ["Our DFT code, r²SCAN single point with density of states (10 atoms, 280 k-points, 1,638-point k-mesh for the density of states, spin-polarised): 48 s on 16 vCPUs (AMD EPYC)."]}}